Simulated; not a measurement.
{"subject": "A step of wet etching: the Si–O bond of Si(CH₂Cl)(OH)₂–OSiH₃, attacked in water by HF, with 3 further water molecules", "context": "The cluster is a free molecule that stands for one site of a low-k film or a silane's monolayer, with no lattice to hold it. The etchant is met in dilute HF. Clusters and etchants are crossed systematically, so this needn't be a workable etch, and one step's rate isn't a film's etch rate.", "cluster_smiles": "O[Si:1](O)(CCl)[O:2][SiH3]", "etchant_smiles": "[FH:3]", "numbered_atoms": "1 is the centre, 2 leaves it, and 3 or an atom like it attacks. Protons on N, O, S and halogens are free to move, so the names are of the starting forms.", "total_charge": 0, "method": {"search": "A learned potential (OrbMol-v2), with a correction for the solvent that we fitted to DFT, searched at random for the complexes, intermediates and saddles, with protons passing directly or by way of the other molecules. It kept only paths on which the named etchant breaks the named bond, though a water may bind the centre too, and which leave the cluster's other bonds whole. So an attack by another of the molecules, on another bond or on a capping group may be faster. Most of that search ran on a quicker network that we taught to copy the potential, which then refined the lowest. All structures are closed shells, so no path by way of radicals, or of the solid's own electrons and holes, was searched.", "structures_and_vibrations": "B3LYP-D4 in PySCF, in a C-PCM continuum of water with SMD's radii (but at least 2 Å for metals), then converged the lowest candidates, followed each saddle downhill to both its ends by relaxations in short steps, and gave the vibrations, by differences of its forces. Its basis is def2-SVP on H to F, and def2-TZVP on heavier atoms without the main groups' f functions, with diffuse functions on N, chalcogens and halogens. Every structure, vibration and energy here is from DFT or beyond. ", "energies": "Final energies are single points by PySCF, in the def2-TZVPD basis with density fitting, in SMD's continuum of water at 25 °C, with SMD18's radii for Br and I and at least 2 Å for each metal. Elements past Kr have def2's scalar-relativistic core potentials, and there is no other relativity, no spin–orbit coupling and no counterpoise correction. The second continuum is C-PCM, with 1.2 times the van der Waals radii (1.32 Å for H, and at least 2.4 Å for metals) and no surface tensions. The values in a vacuum are on the same structures. There most ions with two or more negative charges don't bind their last electrons, which only the basis holds in. CCSD(T) is a composite estimate of its basis limit in a vacuum, with ωB97M-V's solvation energy added: Hartree–Fock in quadruple zeta, MP2's correlation extrapolated from triple and quadruple zeta (both by PySCF), and Psi4's DLPNO-CCSD(T) less its local MP2 in triple zeta, with its normal cut-offs, but for a tight one on pairs and looser ones on triples. The bases are jun-cc-pV(n+d)Z for H, B to F and Al to Cl, cc-pwCVnZ for the d block, and aug-cc-pwCVnZ less its highest diffuse shell for the heavier p block, with core potentials from Cu on. The d block's outer cores and the heavier p block's d shells are correlated, and other cores are frozen. On 14 small reactions of ours, the local approximation was 0.014 eV (0.6% of their mean size) from canonical CCSD(T) on average, and at most 0.04 eV (3%), and bound every complex a little too weakly.", "charges_and_bond_orders": "Charges, Wiberg's bond orders (both in intrinsic atomic orbitals) and frontier levels are ωB97M-V's in SMD. Atoms are numbered by their lines in that point's own structure, and angles are in degrees.", "free_energies": "A free energy adds to each method's energy the zero-point and thermal terms of a rigid rotor and harmonic oscillator, with Grimme's free-rotor entropy for soft modes, at 1 mol/L. Each state is the lowest arrangement that was found for it, with no symmetry number or entropy of conformers, so values are for one bond. Changes of conformer and of hydrogen bonds, the moves of protons away from an intermediate's centre or within the reactants' and products' complexes, and a metal's uptake of water are all taken to be fast.", "barriers_and_rates": "The barrier is the largest rise in free energy along the path, from the separate reactants, their complex, or any intermediate that is reached before that rise's top. B3LYP-D4, with estimated thermal terms, judges which minima off the path are so reached. But where such a minimum seemed deep enough to raise the barrier, and its way in lay within about 30 kJ/mol of that top, ωB97M-V at 25 °C settles it for all methods. Every method's barrier is along the path that is lowest by ωB97M-V, which needn't be its own lowest. Rates are Eyring's, with no tunnelling or recrossing. The continuum is that of pure water at 25 °C at every temperature, which is a rough stand-in for a hot or concentrated bath, and its own entropy is counted in the energy. Bringing molecules together costs a gas's entropy here, so a barrier from the separate reactants probably grows too fast with temperature, by roughly 15 kJ/mol in 100 K, and these rates give no reliable activation energy."}, "known_errors": "These calculations missed their check against measurements, in every method. On 31 measured rates of molecules in water, ωB97M-V's barriers are 13 kJ/mol (17%) off on average, which is over a hundredfold in rate. It orders 49 of 53 clearly different pairs of molecules' rates rightly, but its differences are about as far off as the measured ones are large. Against 19 etch rates of Si, Ge and their compounds, each taken as one site's barrier, it's 27 kJ/mol (30%) off, and orders only 16 of 21 clear pairs rightly, so it doesn't predict selectivities. Its 22 activation energies are 30 kJ/mol (51%) too low on average. No molecule tested an oxidation, fluoride's attack on Si, or any bond of Si or Ge but Si–O, and nothing tested HfO₂, ZrO₂, a low-k film or any III–V compound but AlN. For Si–O bonds, ωB97M-V's barriers are 13 kJ/mol (19%) too high on average for four methylsiloxanes with H₃O⁺ and OH⁻, but 30 (30%) too low against six etch rates of silica. In our own tests, three new searches in place of the one, with an earlier and less thorough way of following them up, moved 102 barriers by 4 kJ/mol (6%) on average, 13 of them by over 10, and by at most 26. Converging and vibrating the structures again in a triple-zeta basis on every atom moved 21 smaller cases' barriers by 1.2 kJ/mol (1.4%) on average, and by at most 4. The forces leave out the grid's response. Adding it, on a finer grid, moved 34 structures' free energies by 0.3 kJ/mol on average (0.4% of a typical barrier), and by at most 3.", "separate_reactants": {"about": "The zero of every level is the cluster alone at 1 mol/L, and the etchant together with its waters at 1 mol/L, each in the continuum.", "cluster": {"centre": "Si2", "centre's_charge": 1.87, "centre's_neighbours": [{"atoms": "Si2–O6", "group": "O(Si), which leaves", "length_ang": 1.624, "bond_order": 0.73, "charge": -1.02, "hydrogen_bonds_accepted": 0}, {"atoms": "Si2–O1", "group": "OH", "length_ang": 1.636, "bond_order": 0.76, "charge": -0.91, "hydrogen_bonds_accepted": 0, "angle_from_the_leaving_atom": 111}, {"atoms": "Si2–O3", "group": "OH", "length_ang": 1.636, "bond_order": 0.76, "charge": -0.91, "hydrogen_bonds_accepted": 0, "angle_from_the_leaving_atom": 111}, {"atoms": "Si2–C4", "group": "CH₂(Cl)", "length_ang": 1.87, "bond_order": 0.73, "charge": -0.72, "angle_from_the_leaving_atom": 109}], "highest_filled_eV": -10.372, "lowest_empty_eV": 0.676}, "etchant_with_its_waters": {"molecules": "HF + 3 H₂O", "highest_filled_eV": -11.694}}, "mechanism": "associative: the centre takes a new group, and the bond breaks afterwards", "lowest_path_found": [{"point": "the reactants' complex", "molecules": "Si₂CH₇O₃Cl + HF + 3 H₂O", "free_energy_at_25_C_kJ_per_mol": {"ωB97M-V": 19.3, "PBE0-D3(BJ)": 13.7, "r²SCAN-D4": 10.6, "LC-ωPBE-D3(BJ)": 18.8, "CCSD(T)": 26.1, "ωB97M-V in C-PCM": 24.0}, "energy_without_thermal_terms_by_ωB97M-V_kJ_per_mol": -37.8, "centre": "Si2", "centre's_charge": 1.84, "centre's_neighbours": [{"atoms": "Si2–O6", "group": "O(Si), which leaves", "length_ang": 1.628, "bond_order": 0.72, "charge": -1.01, "hydrogen_bonds_accepted": 0}, {"atoms": "Si2–O1", "group": "OH", "length_ang": 1.633, "bond_order": 0.79, "charge": -0.92, "hydrogen_bonds_accepted": 0, "angle_from_the_leaving_atom": 112}, {"atoms": "Si2–O3", "group": "OH", "length_ang": 1.642, "bond_order": 0.75, "charge": -0.9, "hydrogen_bonds_accepted": 1, "angle_from_the_leaving_atom": 107}, {"atoms": "Si2–C4", "group": "CH₂(Cl)", "length_ang": 1.866, "bond_order": 0.75, "charge": -0.7, "angle_from_the_leaving_atom": 106}]}, {"point": "saddle 1", "what": "Between the two ends of its descents, Si2–F8 forms, H23 moves from F8 to O11 and H25 moves from O11 to O10.", "unstable_mode_per_cm": "308i", "that_mode_mostly_changes": ["O10–H25", "O11–H25"], "free_energy_at_25_C_kJ_per_mol": {"ωB97M-V": 54.6, "PBE0-D3(BJ)": 55.7, "r²SCAN-D4": 45.1, "LC-ωPBE-D3(BJ)": 56.3, "CCSD(T)": 65.7, "ωB97M-V in C-PCM": 66.6}, "energy_without_thermal_terms_by_ωB97M-V_kJ_per_mol": -6.5, "centre": "Si2", "centre's_charge": 1.8, "centre's_neighbours": [{"atoms": "Si2–O6", "group": "O(Si), which leaves", "length_ang": 1.697, "bond_order": 0.61, "charge": -1.04, "hydrogen_bonds_accepted": 0}, {"atoms": "Si2–O1", "group": "OH", "length_ang": 1.691, "bond_order": 0.67, "charge": -0.87, "hydrogen_bonds_accepted": 1, "angle_from_the_leaving_atom": 93}, {"atoms": "Si2–O3", "group": "OH", "length_ang": 1.673, "bond_order": 0.73, "charge": -0.91, "hydrogen_bonds_accepted": 0, "angle_from_the_leaving_atom": 92}, {"atoms": "Si2–C4", "group": "CH₂(Cl)", "length_ang": 1.898, "bond_order": 0.71, "charge": -0.69, "angle_from_the_leaving_atom": 102}, {"atoms": "Si2–F8", "group": "F", "length_ang": 1.926, "bond_order": 0.34, "charge": -0.63, "hydrogen_bonds_accepted": 1, "angle_from_the_leaving_atom": 176}], "other_changing_bonds": [{"atoms": "O10–H25", "length_ang": 1.267, "bond_order": 0.37}, {"atoms": "O11–H25", "length_ang": 1.157, "bond_order": 0.47}]}, {"point": "intermediate 1", "what": "an adduct", "molecules": "Si₂CH₇O₃ClF⁻ + H₃O⁺ + 2 H₂O", "free_energy_at_25_C_kJ_per_mol": {"ωB97M-V": 51.7, "PBE0-D3(BJ)": 53.4, "r²SCAN-D4": 46.4, "LC-ωPBE-D3(BJ)": 55.1, "CCSD(T)": 58.3, "ωB97M-V in C-PCM": 58.0}, "energy_without_thermal_terms_by_ωB97M-V_kJ_per_mol": -21.2, "centre": "Si2", "centre's_charge": 1.82, "centre's_neighbours": [{"atoms": "Si2–O6", "group": "O(Si), which leaves", "length_ang": 1.79, "bond_order": 0.49, "charge": -0.99, "hydrogen_bonds_accepted": 1}, {"atoms": "Si2–O1", "group": "OH", "length_ang": 1.677, "bond_order": 0.72, "charge": -0.9, "hydrogen_bonds_accepted": 0, "angle_from_the_leaving_atom": 89}, {"atoms": "Si2–O3", "group": "OH", "length_ang": 1.697, "bond_order": 0.67, "charge": -0.88, "hydrogen_bonds_accepted": 1, "angle_from_the_leaving_atom": 89}, {"atoms": "Si2–C4", "group": "CH₂(Cl)", "length_ang": 1.903, "bond_order": 0.7, "charge": -0.69, "angle_from_the_leaving_atom": 93}, {"atoms": "Si2–F8", "group": "F", "length_ang": 1.756, "bond_order": 0.47, "charge": -0.67, "hydrogen_bonds_accepted": 0, "angle_from_the_leaving_atom": 176}]}, {"point": "saddle 2", "what": "Between the two ends of its descents, H24 moves from O11 to O6.", "unstable_mode_per_cm": "419i", "that_mode_mostly_changes": ["O11–H24", "O6–H24"], "free_energy_at_25_C_kJ_per_mol": {"ωB97M-V": 42.6, "PBE0-D3(BJ)": 45.1, "r²SCAN-D4": 38.4, "LC-ωPBE-D3(BJ)": 45.6, "CCSD(T)": 48.9, "ωB97M-V in C-PCM": 44.5}, "energy_without_thermal_terms_by_ωB97M-V_kJ_per_mol": -18.5, "note": "By ωB97M-V, with the thermal terms, it lies under a neighbouring minimum, and so is no barrier from that side.", "centre": "Si2", "centre's_charge": 1.83, "centre's_neighbours": [{"atoms": "Si2–O6", "group": "OH(Si), which leaves", "length_ang": 1.869, "bond_order": 0.41, "charge": -0.9, "hydrogen_bonds_accepted": 0}, {"atoms": "Si2–O1", "group": "OH", "length_ang": 1.668, "bond_order": 0.72, "charge": -0.89, "hydrogen_bonds_accepted": 0, "angle_from_the_leaving_atom": 85}, {"atoms": "Si2–O3", "group": "OH", "length_ang": 1.684, "bond_order": 0.69, "charge": -0.88, "hydrogen_bonds_accepted": 1, "angle_from_the_leaving_atom": 87}, {"atoms": "Si2–C4", "group": "CH₂(Cl)", "length_ang": 1.897, "bond_order": 0.71, "charge": -0.69, "angle_from_the_leaving_atom": 91}, {"atoms": "Si2–F8", "group": "F", "length_ang": 1.723, "bond_order": 0.5, "charge": -0.65, "hydrogen_bonds_accepted": 0, "angle_from_the_leaving_atom": 176}], "other_changing_bonds": [{"atoms": "O6–H24", "length_ang": 1.164, "bond_order": 0.46}, {"atoms": "O11–H24", "length_ang": 1.257, "bond_order": 0.38}]}, {"point": "intermediate 2", "what": "an adduct", "molecules": "Si₂CH₈O₃ClF + 3 H₂O", "free_energy_at_25_C_kJ_per_mol": {"ωB97M-V": 44.3, "PBE0-D3(BJ)": 49.7, "r²SCAN-D4": 45.4, "LC-ωPBE-D3(BJ)": 47.9, "CCSD(T)": 49.6, "ωB97M-V in C-PCM": 43.0}, "energy_without_thermal_terms_by_ωB97M-V_kJ_per_mol": -23.5, "centre": "Si2", "centre's_charge": 1.83, "centre's_neighbours": [{"atoms": "Si2–O6", "group": "OH(Si), which leaves", "length_ang": 1.934, "bond_order": 0.35, "charge": -0.85, "hydrogen_bonds_accepted": 0}, {"atoms": "Si2–O1", "group": "OH", "length_ang": 1.674, "bond_order": 0.7, "charge": -0.87, "hydrogen_bonds_accepted": 1, "angle_from_the_leaving_atom": 85}, {"atoms": "Si2–O3", "group": "OH", "length_ang": 1.662, "bond_order": 0.73, "charge": -0.89, "hydrogen_bonds_accepted": 0, "angle_from_the_leaving_atom": 83}, {"atoms": "Si2–C4", "group": "CH₂(Cl)", "length_ang": 1.89, "bond_order": 0.72, "charge": -0.69, "angle_from_the_leaving_atom": 89}, {"atoms": "Si2–F8", "group": "F", "length_ang": 1.702, "bond_order": 0.52, "charge": -0.64, "hydrogen_bonds_accepted": 0, "angle_from_the_leaving_atom": 176}]}, {"point": "saddle 3", "what": "Between the two ends of its descents, Si2–O6 breaks.", "unstable_mode_per_cm": "100i", "that_mode_mostly_changes": ["Si2–O6"], "free_energy_at_25_C_kJ_per_mol": {"ωB97M-V": 40.1, "PBE0-D3(BJ)": 46.7, "r²SCAN-D4": 41.8, "LC-ωPBE-D3(BJ)": 47.3, "CCSD(T)": 44.6, "ωB97M-V in C-PCM": 39.7}, "energy_without_thermal_terms_by_ωB97M-V_kJ_per_mol": -21.3, "note": "By ωB97M-V, with the thermal terms, it lies under a neighbouring minimum, and so is no barrier from that side.", "centre": "Si2", "centre's_charge": 1.86, "centre's_neighbours": [{"atoms": "Si2–O6", "group": "OH(Si), which leaves", "length_ang": 2.286, "bond_order": 0.19, "charge": -0.88, "hydrogen_bonds_accepted": 0}, {"atoms": "Si2–O1", "group": "OH", "length_ang": 1.646, "bond_order": 0.75, "charge": -0.89, "hydrogen_bonds_accepted": 0, "angle_from_the_leaving_atom": 79}, {"atoms": "Si2–O3", "group": "OH", "length_ang": 1.654, "bond_order": 0.72, "charge": -0.88, "hydrogen_bonds_accepted": 1, "angle_from_the_leaving_atom": 83}, {"atoms": "Si2–C4", "group": "CH₂(Cl)", "length_ang": 1.88, "bond_order": 0.74, "charge": -0.7, "angle_from_the_leaving_atom": 79}, {"atoms": "Si2–F8", "group": "F", "length_ang": 1.643, "bond_order": 0.58, "charge": -0.61, "hydrogen_bonds_accepted": 0, "angle_from_the_leaving_atom": 177}]}, {"point": "the products' complex", "molecules": "SiCH₄O₂ClF + SiH₄O + 3 H₂O", "free_energy_at_25_C_kJ_per_mol": {"ωB97M-V": 14.2, "PBE0-D3(BJ)": 12.6, "r²SCAN-D4": 10.4, "LC-ωPBE-D3(BJ)": 19.8, "CCSD(T)": 15.2, "ωB97M-V in C-PCM": 12.9}, "energy_without_thermal_terms_by_ωB97M-V_kJ_per_mol": -48.0, "centre": "Si2", "centre's_charge": 1.89, "centre's_neighbours": [{"atoms": "Si2–O6", "group": "OH(Si), which leaves", "length_ang": 3.659, "bond_order": 0, "charge": -0.89, "hydrogen_bonds_accepted": 1}, {"atoms": "Si2–O1", "group": "OH", "length_ang": 1.619, "bond_order": 0.82, "charge": -0.93, "hydrogen_bonds_accepted": 0}, {"atoms": "Si2–O3", "group": "OH", "length_ang": 1.628, "bond_order": 0.78, "charge": -0.91, "hydrogen_bonds_accepted": 1}, {"atoms": "Si2–C4", "group": "CH₂(Cl)", "length_ang": 1.863, "bond_order": 0.75, "charge": -0.71}, {"atoms": "Si2–F8", "group": "F", "length_ang": 1.618, "bond_order": 0.61, "charge": -0.59, "hydrogen_bonds_accepted": 0}]}], "barrier": {"at_25_C_kJ_per_mol": {"ωB97M-V": 54.6, "PBE0-D3(BJ)": 55.7, "r²SCAN-D4": 46.4, "LC-ωPBE-D3(BJ)": 56.3, "CCSD(T)": 65.7, "ωB97M-V in C-PCM": 66.6}, "range_over_the_methods_kJ_per_mol": 20.2, "that_range_as_percent_of_ωB97M-V's_barrier": 37, "by_ωB97M-V_it_runs": "from the separate reactants to saddle 1", "its_parts_by_ωB97M-V_kJ_per_mol": {"energy_in_a_vacuum": 34.4, "the_continuum": -40.9, "zero_point_energy": 6.4, "thermal_enthalpy": -3.0, "minus_T_times_entropy": 57.7}, "the_same_rise_by_the_structures'_B3LYP-D4_kJ_per_mol": 64.0}, "rates": [{"celsius": 25, "barrier_by_ωB97M-V_kJ_per_mol": 54.6, "log10_of_the_rate_per_second_with_1_mol_per_L_of_etchant": {"ωB97M-V": 3.2, "PBE0-D3(BJ)": 3.0, "r²SCAN-D4": 4.7, "LC-ωPBE-D3(BJ)": 2.9, "CCSD(T)": 1.3, "ωB97M-V in C-PCM": 1.1}, "log10_of_the_dilute_rate_constant_from_the_separate_reactants_by_ωB97M-V_L_per_mol_s": 3.2}, {"celsius": 80, "barrier_by_ωB97M-V_kJ_per_mol": 65.8, "log10_of_the_rate_per_second_with_1_mol_per_L_of_etchant": {"ωB97M-V": 3.1, "PBE0-D3(BJ)": 3.0, "r²SCAN-D4": 4.4, "LC-ωPBE-D3(BJ)": 2.9, "CCSD(T)": 1.5, "ωB97M-V in C-PCM": 1.4}}], "net_reaction": {"about": "That bond's reaction with the neutral reagent, between separate molecules in the continuum with no explicit water, each at 1 mol/L but for water, which is pure. Against eight measured equilibria, ωB97M-V's net reactions are 28 kJ/mol (109%) too favourable for the four in which HF replaces a borate's OH, and 6 (47%) off on average for the rest. Against the NBS tables (Wagman et al., J. Phys. Chem. Ref. Data 11, Suppl. 2, 1982), ωB97M-V in SMD hydrates a lone HF 14 kJ/mol (43%) too weakly, and a water 4 kJ/mol (16%) too strongly, which by itself makes the side with HF too high.", "smiles": "F + O[Si](O)(CCl)O[SiH3] >> O[SiH3] + O[Si](O)(F)CCl", "free_energy_at_25_C_kJ_per_mol": {"ωB97M-V": -27.4, "PBE0-D3(BJ)": -25.1, "r²SCAN-D4": -29.7, "LC-ωPBE-D3(BJ)": -24.0, "CCSD(T)": -24.9, "ωB97M-V in C-PCM": -24.3}, "energy_without_thermal_terms_by_ωB97M-V_kJ_per_mol": -21.0}, "other_saddles_or_held_points": {"about": "These are the structures' own B3LYP-D4 energies, with no thermal terms, above the reactants' complex. None is on the paths above.", "list": [{"between": ["intermediate 1", "an adduct"], "is_a_saddle": true, "energy_kJ_per_mol": 48.2, "changing_bonds_ang": ["O–H 1.48", "O–H 1.25", "O–H 1.17", "O–H 1.05"]}, {"between": ["the reactants' complex", "an adduct"], "is_a_saddle": true, "energy_kJ_per_mol": 73.1, "changing_bonds_ang": ["Si–F 2.40", "O–H 1.05", "O–H 1.45"]}]}, "starts_in_the_search": 9562, "series": ["Si(OH)₂R–OSiH₃, in which what changes is the group R on the centre", "Si(CH₂Cl)(OH)₂–OSiH₃ with each etchant"], "structures_ang": {"the separate cluster": ["O 0.907 -0.767 2.161", "Si 0.746 -0.020 0.715", "O 1.870 1.166 0.806", "C 1.090 -1.209 -0.687", "Cl 0.921 -0.357 -2.291", "O -0.747 0.593 0.526", "Si -2.075 0.906 -0.398", "H 0.304 -1.491 2.392", "H 1.916 1.835 0.107", "H 2.110 -1.614 -0.648", "H 0.378 -2.046 -0.699", "H -2.448 -0.300 -1.175", "H -3.182 1.275 0.514", "H -1.789 2.029 -1.321"], "the reactants' complex": ["O 0.439 -1.864 0.157", "Si -0.807 -0.940 0.668", "O -0.269 0.428 1.399", "C -1.871 -1.972 1.802", "Cl -0.972 -2.443 3.314", "O -1.775 -0.474 -0.555", "Si -2.000 -0.076 -2.136", "F 2.691 -0.494 -0.418", "O 2.283 0.340 2.180", "O 0.186 2.547 -0.301", "O 1.873 1.226 -1.803", "H 1.288 -1.433 -0.095", "H 0.648 0.422 1.795", "H -2.766 -1.422 2.123", "H -2.192 -2.905 1.319", "H -3.033 -0.969 -2.710", "H -0.729 -0.231 -2.885", "H -2.455 1.331 -2.216", "H -0.624 2.857 -0.733", "H 2.626 0.101 1.293", "H 2.663 1.211 2.375", "H -0.101 1.856 0.342", "H 2.310 0.314 -1.083", "H 1.397 0.833 -2.554", "H 1.190 1.756 -1.278"], "saddle 1": ["O 0.326 -0.896 -0.664", "Si -0.355 -0.493 0.831", "O -0.527 1.104 1.296", "C -0.389 -1.846 2.161", "Cl -1.965 -2.725 2.417", "O -1.940 -0.565 0.230", "Si -2.833 -1.472 -0.783", "F 1.468 -0.330 1.429", "O 0.030 1.090 -2.500", "O 1.548 2.737 -1.135", "O 2.934 1.416 0.350", "H 1.288 -1.010 -0.644", "H 0.252 1.474 1.734", "H 0.350 -2.623 1.927", "H -0.125 -1.422 3.138", "H -2.251 -2.822 -1.009", "H -2.951 -0.802 -2.108", "H -4.201 -1.634 -0.230", "H 0.923 2.145 -1.667", "H 0.058 0.306 -1.895", "H -0.903 1.349 -2.537", "H 0.985 3.321 -0.600", "H 2.380 0.686 0.788", "H 3.634 0.981 -0.167", "H 2.264 2.032 -0.363"], "intermediate 1": ["O -2.271 1.004 1.574", "Si -0.657 0.578 1.414", "O -0.007 -0.845 2.071", "C 0.572 1.699 0.489", "Cl -0.130 2.503 -0.995", "O -1.085 -0.337 -0.064", "Si -2.557 -0.539 -0.781", "F -0.291 1.397 2.923", "O 1.988 -2.185 0.791", "O 2.012 0.553 -2.611", "O 0.833 -1.380 -1.340", "H -2.465 1.537 2.358", "H 0.304 -0.710 2.979", "H 0.949 2.520 1.108", "H 1.430 1.113 0.131", "H -2.309 -1.360 -1.995", "H -3.175 0.739 -1.208", "H -3.508 -1.275 0.089", "H 2.832 -1.755 1.003", "H 1.307 -1.721 1.345", "H 1.427 -1.727 -0.579", "H 1.327 -0.651 -1.848", "H 1.992 0.444 -3.576", "H 0.032 -0.932 -0.847", "H 1.451 1.330 -2.432"], "saddle 2": ["O -2.504 0.993 0.936", "Si -0.918 0.613 1.283", "O -0.478 -0.835 2.020", "C 0.518 1.692 0.674", "Cl 0.119 2.632 -0.840", "O -0.946 -0.317 -0.339", "Si -2.246 -0.504 -1.379", "F -0.992 1.414 2.807", "O 1.910 -2.040 1.326", "O 2.530 0.724 -2.160", "O 1.122 -1.311 -1.111", "H -2.960 1.518 1.610", "H -0.426 -0.757 2.985", "H 0.818 2.443 1.414", "H 1.392 1.077 0.424", "H -1.712 -1.327 -2.492", "H -2.714 0.789 -1.919", "H -3.353 -1.235 -0.727", "H 1.875 -2.994 1.497", "H 1.051 -1.683 1.658", "H 1.567 -1.638 -0.280", "H 1.693 -0.591 -1.498", "H 2.675 0.641 -3.115", "H 0.054 -0.785 -0.707", "H 1.924 1.481 -2.065"], "intermediate 2": ["O 1.424 -0.859 -0.750", "Si 1.031 -1.263 0.826", "O 1.535 -0.325 2.103", "C -0.328 -2.561 1.028", "Cl -1.251 -2.355 2.586", "O -0.337 0.095 0.670", "Si -0.528 1.487 1.606", "F 2.318 -2.366 0.976", "O -1.949 -0.197 -1.251", "O -1.136 1.903 -2.699", "O 1.427 1.674 -1.816", "H 2.164 -1.367 -1.115", "H 2.327 -0.637 2.564", "H -1.072 -2.491 0.223", "H 0.075 -3.581 1.048", "H -1.726 2.145 1.035", "H 0.645 2.371 1.458", "H -0.771 1.140 3.019", "H 1.440 0.784 -1.389", "H -1.017 -0.040 -0.106", "H -2.872 -0.083 -0.977", "H -1.120 1.780 -3.660", "H -0.185 1.877 -2.417", "H 1.651 2.298 -1.110", "H -1.744 0.572 -1.854"], "saddle 3": ["O -1.418 -0.991 -2.275", "Si -1.365 -0.631 -0.669", "O -1.525 0.953 -0.218", "C -0.254 -1.707 0.398", "Cl -1.110 -2.725 1.639", "O 0.697 0.077 -1.354", "Si 1.363 -0.208 -2.856", "F -2.878 -1.089 -0.223", "O 2.180 1.039 0.546", "O -1.715 1.241 2.555", "O 0.950 0.725 2.945", "H -2.254 -1.350 -2.609", "H -0.793 1.537 -0.468", "H 0.457 -1.089 0.957", "H 0.320 -2.400 -0.231", "H 0.608 0.517 -3.900", "H 1.379 -1.658 -3.150", "H 2.757 0.299 -2.815", "H -0.019 0.905 2.849", "H 1.290 0.460 -0.625", "H 2.330 1.992 0.449", "H -1.985 2.134 2.815", "H -1.750 1.235 1.573", "H 1.007 -0.196 3.241", "H 1.728 0.930 1.426"], "the products' complex": ["O 1.363 -0.620 1.580", "Si 0.233 -1.679 1.108", "O -0.372 -1.373 -0.372", "C -1.051 -1.844 2.448", "Cl -1.981 -0.293 2.648", "O -1.324 1.031 -0.795", "Si -2.854 1.592 -0.492", "F 0.889 -3.151 0.956", "O 1.672 -1.042 -2.316", "O 2.674 0.602 -0.411", "O 0.794 2.583 -0.598", "H 3.636 0.718 -0.393", "H -0.773 -0.469 -0.545", "H -1.782 -2.628 2.214", "H -0.592 -2.071 3.421", "H -3.733 0.404 -0.431", "H -3.302 2.490 -1.588", "H -2.910 2.343 0.787", "H 2.144 -1.870 -2.495", "H 0.951 3.118 -1.391", "H 0.913 -1.297 -1.750", "H 1.919 -0.157 0.895", "H 2.471 0.004 -1.178", "H 1.553 1.951 -0.555", "H -0.538 1.657 -0.747"]}, "run_times": ["search by a learned potential (OrbMol-v2) plus a model of solvation (25 atoms): 667 s on 32 vCPUs (AMD EPYC).", "convergence of saddles, with the descents to their ends, by B3LYP-D4 in C-PCM water, in PySCF, 5 runs (25 atoms): 572 to 1,447 s each on 8 vCPUs (AMD EPYC, Intel Xeon).", "relaxation of the lowest candidates by B3LYP-D4 in C-PCM water, in PySCF, 4 runs (25 atoms): 382 to 499 s each on 8 vCPUs (AMD EPYC).", "vibrations by B3LYP-D4 in C-PCM water, in PySCF, 8 runs (14 to 25 atoms): 149 to 1,025 s each on 16 vCPUs (AMD EPYC, Intel Xeon).", "def2-TZVPD single points in PySCF, in four functionals in SMD water, and in ωB97M-V also in C-PCM and a vacuum, 14 runs (2 to 25 atoms): 11 to 1,414 s each on 4 vCPUs (AMD EPYC).", "search by a learned potential (OrbMol-v2) plus a model of solvation, 2 runs (11 to 14 atoms): 122 to 238 s each on 16 vCPUs (AMD EPYC).", "relaxation of the lowest candidates by B3LYP-D4 in C-PCM water, in PySCF, 5 runs (2 to 14 atoms): 12 to 190 s each on 4 vCPUs (AMD EPYC).", "vibrations by B3LYP-D4 in C-PCM water, in PySCF, 4 runs (2 to 11 atoms): 7 to 184 s each on 4 vCPUs (AMD EPYC).", "search by a learned potential (OrbMol-v2) plus a model of solvation, 3 runs (2 to 10 atoms): 11 to 107 s each on 4 vCPUs (AMD EPYC)."]}